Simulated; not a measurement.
{"formula": "Sc4ZrN5", "space_group": "Immm", "property": "surface energy and work function", "of": {"face": "(0 1 1)", "terminations": ["N, with Zr at 0.43 Å beneath it as cut", "Sc, with N at 0.43 Å, Sc at 0.85 Å, N at 1.30 Å, Sc at 1.74 Å, N at 2.16 Å and Sc at 2.59 Å beneath it as cut"]}, "method": {"name": "r²SCAN on a slab", "program": "dft", "known_error": "In our r²SCAN tests, work functions were 0.2 eV too low on average and up to 0.7 (37 faces of 16 crystals), and five elements' mean surface energies within 21% of measurement; compounds' are untested."}, "notes": ["The surface stress is rough: in our test on one face of a metal, it went from 0.8 to 1.9 N/m with the mesh and the thickness.", "The cut breaks 22.6 Sc–N (2.25 to 2.28 Å), 22.6 Sc–Sc (3.17 to 3.18 Å), 18.9 Sc–Zr (3.21 to 3.22 Å) and 3.8 Zr–N (2.25 Å) bonds per nm², for the two new faces together.", "The slab's two sides differ, so its energy and stress are their means, and any pair of numbers is in the order of the terminations.", "The slab is bare and stoichiometric. A learned potential (PET-OMat) chose its cut and starting positions, from which r²SCAN relaxed it, with its middle held. A reconstruction may have been missed, and no other thickness was tried."], "values": {"mean_surface_energy_J_per_m2": 2.28, "work_function_eV": [3.83, 3.19], "mean_tensile_surface_stress_averaged_over_directions_N_per_m": 0.5, "outer_atoms_move_out_from_slab_middle_A": [{"N": -0.2}, {"Sc": -0.11}]}, "structure": {"cell": {"a": 3.193, "b": 4.508, "c": 15.97}, "sites": [["Sc", "4i", 0, 0, 0.2013], ["Sc", "4i", 0, 0, 0.3977], ["Zr", "2a", 0, 0, 0], ["N", "2d", 0.5, 0, 0.5], ["N", "4j", 0.5, 0, 0.0994], ["N", "4j", 0.5, 0, 0.2999]], "relaxed_in": "r²SCAN", "starting_structure": "a calculated one from the Alexandria database", "slab": {"atoms": 30, "thickness_A": 13.0, "surface_cell": {"a": 3.19, "b": 8.45, "gamma": 79.1}}}, "ground_state": {"method": "r²SCAN", "program": "dft", "energy_above_hull_meV_per_atom": 4, "magnetic_order": "none"}, "notes_on_the_results": {"notes": ["Another cut of this face gives 2.18 J/m², as the mean of its two sides.", "Another cut of this face gives 2.17 J/m², as the mean of its two sides.", "Another cut of this face gives 2.09 J/m²."]}, "run_times": {"this_property": ["The learned potential PET-OMat, first guess at the structure, which DFT may not use (10 atoms): 11 s on 4 vCPUs (Intel Xeon).", "The learned potential PET-OMat, screening and relaxations of candidate slabs, 3 runs (at most 112 atoms): from 32 s (1 face) to 2.1 min (14 faces) on 16 vCPUs, summing to 3.3 min.", "r²SCAN relaxation in a fixed cell, 6 runs (cell with vacuum): from 19 s (40 atoms, 48 k-points, 6 steps) to 2.4 min (60 atoms, 30 k-points, 6 steps) on 16 vCPUs, summing to 8.7 min.", "r²SCAN single point, 2 runs: 1.9 min (10 atoms, 1,972 k-points) and 3.4 min (50 atoms, 68 k-points, cell with vacuum) on 4 vCPUs (Intel Xeon).", "r²SCAN single point, 8 runs: from 21 s (40 atoms, 108 k-points, cell with vacuum) to 1.9 min (60 atoms, 63 k-points, cell with vacuum) on 16 vCPUs, summing to 10 min.", "Together these used 6.2 vCPU-hours.", "These runs were for 6 cuts of its faces together."]}}